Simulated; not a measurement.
{"what": "The passage of one Zn atom through graphene with a six-atom hole (one ring) whose 6 rim atoms are replaced by O.", "series": ["Metals through graphene with a six-atom hole (one ring) whose 6 rim atoms are replaced by O (the metal changes)", "Zn through openings in graphene (the opening changes)"], "method": "Plane-wave PAW DFT in our DFT code, with a smooth cutoff about 540 eV, Gaussian smearing of 0.05 eV, a dipole correction and a search for lower electronic states at each minimum and top. Structures, and every value that names no other method, are from r²SCAN+rVV10 on a shifted 2×2 k-mesh, at its own lattice constant. The values of HSE06+rVV10, rev-vdW-DF2, RPBE are single points at those structures, and not their own minima or saddles. HSE06's rVV10 has our DFT code's own fitted damping. RPBE has no dispersion. Each value under energies includes the change that r²SCAN+rVV10 gave on a shifted 4×4 k-mesh. The periodic cell is neutral, with one guest, and the sheet free-standing, with no substrate, metal film or field. Energies are static, with no zero-point or thermal terms, and with collinear spin and no spin–orbit coupling.", "search": "The learned potential PET-MAD-S 1.6 proposed the structures: it dropped the atom on up to ten spots of each face (or of one, where they're alike) and put it at 16 random places in the sheet, all within 3.4 Å of the defect's middle, and relaxed 2 ways through, of which 1 had its minima relaxed in DFT. The minima and tops given here were then relaxed in r²SCAN+rVV10, with every atom free and the cell fixed, the tops by a climbing elastic band. The atom was also dropped into the widest channel in r²SCAN+rVV10 itself. The path is the lowest over all those hops, which may be joined through copies by symmetry. Hops that looked far lower than the highest weren't climbed. No path was tried on which the atom stays behind in place of one of the sheet's, so a lower route may exist.", "lab_check": "The barriers are unchecked, as we found no measured one for a metal's passage through a known opening. Against related measurements, mostly on supported sheets or bulk crystals, r²SCAN+rVV10 missed two of our marks. Taking a top under the free atom's energy plus 0.3 eV as passable, it gave 4 of 5 reported outcomes (3 of them inferred with DFT's help), but not the only one that was blocked, Au at bilayer silica. For K on graphene it gave a binding 46% (0.46 eV) stronger, and a height just over 7% lower, than those on graphite, against marks of 25% and 7%. It met our marks on 6 bond lengths in graphene's holes (1.2% off on average; 4 are EXAFS fits of N-doped carbon powders) and on adatoms' sites and magnetism (5 of 6 right, but not Co's site).", "known_errors": "The search can miss a lower path or minimum. A second one, with other random starts and twice the effort, moved 5 of 58 random cases' barriers by over 0.1 eV: one down by 0.4 eV (53%), and four up by 8 to 14%. Another learned potential led DFT to a barrier over 0.1 eV lower in 2 of 27 (by 4 to 5%), and to such a deeper minimum in 1 of 28 (by 7% of its binding). Cells about twice as large moved 10 barriers by 0.05 eV on average (1.5% of their mean, but 45% of the smallest), and their binding energies by up to 7%, though the cases that depend most on the k-mesh weren't among them. In 4 cases VASP, on the same structures, differed by up to 0.02 eV in the barrier (at most 8%) and up to 0.13 eV in the binding energy (29% of that one).", "definitions": "A minimum counts if the guest has pulled none of the sheet's atoms from its place and lies within 4.2 Å of the defect's axis, or else only where no other was found. A landing is the lowest such one that an atom dropped from that side relaxed into, which can lie within the sheet, or at which the proposed paths stopped at over 0.5 Å from the middle on that side, if the way from there has the same top. A barrier is the path's top over that landing, so it leaves out the energy to get away again afterwards. The binding energy is the free atom's and the empty sheet's, less that of the deepest minimum that counts, which needn't lie on the path. A height is over the sheet's middle plane, as that lies about the atom. The solid metal is hcp Zn.", "empty_sheet": {"cell": "C60O6", "unstrained_lattice_constant_A": 2.455, "faces_are_alike": true, "widest_straight_channel_radius_to_the_nuclei_A": 2.83, "buckling_A": 0.0, "cell_moment_muB": {"r²SCAN+rVV10": 0.0, "HSE06+rVV10": 0.0, "rev-vdW-DF2": 0.0, "RPBE": 0.0}, "work_function_of_the_upper_face_eV": 4.06, "about": "This is the lowest form that was found from starts near the plain cut. One whose atoms have hopped to other sites could be lower.", "largest_move_as_the_opening_relaxed_A": 0.04}, "free_atom_moment_muB": {"r²SCAN+rVV10": 0.0, "HSE06+rVV10": 0.0, "rev-vdW-DF2": 0.0, "RPBE": 0.0}, "energies": {"barrier_from_above_eV": {"r²SCAN+rVV10": 0.45, "HSE06+rVV10": 0.49, "rev-vdW-DF2": 0.54, "RPBE": 0.84}, "binding_energy_eV": {"r²SCAN+rVV10": 0.16, "HSE06+rVV10": 0.17, "rev-vdW-DF2": 0.14, "RPBE": -0.09}, "top_over_the_free_atom_eV": {"r²SCAN+rVV10": 0.29, "HSE06+rVV10": 0.32, "rev-vdW-DF2": 0.4, "RPBE": 0.94}, "deepest_minimum_over_the_solid_metal_eV": {"r²SCAN+rVV10": 1.52}, "top_over_the_solid_metal_eV": {"r²SCAN+rVV10": 1.97}, "deepest_minimum_over_an_adatom_on_the_perfect_sheet_eV": {"r²SCAN+rVV10": -0.02, "HSE06+rVV10": -0.02, "rev-vdW-DF2": -0.01, "RPBE": 0.0}, "top_over_an_adatom_on_the_perfect_sheet_eV": {"r²SCAN+rVV10": 0.43, "HSE06+rVV10": 0.47, "rev-vdW-DF2": 0.53, "RPBE": 0.84}}, "agreement": {"barrier_from_above": "The 4 functionals span 0.39 eV (87% of r²SCAN+rVV10's value), and agree on the sign.", "binding_energy": "The 4 functionals span 0.26 eV (162% of r²SCAN+rVV10's value), and differ in sign.", "top_over_the_free_atom": "The 4 functionals span 0.65 eV (224% of r²SCAN+rVV10's value), and agree on the sign."}, "rates": {"about": "log₁₀ of the passages a second of an atom at the upper landing, by Arrhenius's law with an assumed, and not calculated, attempt frequency of 10¹³ per second. It leaves out getting away on the far side, and the atom's leaving by easier ways.", "at_100_C": {"r²SCAN+rVV10": 6.9, "HSE06+rVV10": 6.4, "rev-vdW-DF2": 5.7, "RPBE": 1.7, "spread_in_decades": 5.3}, "at_400_C": {"r²SCAN+rVV10": 9.6, "HSE06+rVV10": 9.3, "rev-vdW-DF2": 9.0, "RPBE": 6.7, "spread_in_decades": 2.9}}, "landing_from_above": {"height_A": 2.12, "nearest_neighbours_A": {"O": [3.51, 3.52, 3.52, 3.54, 3.54, 3.56]}, "guest_hirshfeld_moment_muB": 0.0, "guest_bader_charge_e": 0.04, "largest_move_of_a_sheet_atom_A": 0.02, "cell_moment_muB": {"r²SCAN+rVV10": 0.0, "HSE06+rVV10": 0.0, "rev-vdW-DF2": 0.0, "RPBE": 0.0}, "work_function_of_the_upper_face_eV": 4.2}, "top_of_the_path": {"height_A": -0.0, "nearest_neighbours_A": {"O": [2.84, 2.84, 2.84, 2.84, 2.84, 2.84]}, "guest_hirshfeld_moment_muB": 0.0, "guest_bader_charge_e": 0.13, "largest_move_of_a_sheet_atom_A": 0.01, "cell_moment_muB": {"r²SCAN+rVV10": 0.0, "HSE06+rVV10": 0.0, "rev-vdW-DF2": 0.0, "RPBE": 0.0}, "work_function_of_the_upper_face_eV": 3.85, "energy_of_bending_the_sheet_alone_eV": 0.01}, "path": {"about": "From above to below, in r²SCAN+rVV10, without the finer mesh. Energies count from the landing from above, and the images' include the smearing's entropy.", "steps": [{"minimum_eV": 0.0, "height_A": 2.12, "nearest_neighbours_A": {"O": [3.51, 3.52, 3.52, 3.54, 3.54, 3.56]}}, {"hop": "climbed", "top_eV": 0.45, "images_height_A": [2.12, 1.51, 0.75, -0.0, -0.48, -1.14, -1.51, -2.12], "images_eV": [0.0, 0.05, 0.28, 0.45, 0.37, 0.14, 0.05, 0.0], "images_cell_moment_muB": [0, 0, 0, 0, 0, 0, 0, 0]}, {"minimum_eV": 0.0, "height_A": -2.12, "nearest_neighbours_A": {"O": [3.51, 3.52, 3.52, 3.54, 3.54, 3.56]}}], "crosses_this_far_from_the_axis_A": 0.0}, "structures": {"about": "Cartesian positions in Å, from r²SCAN+rVV10, of the guest and of 24 of the sheet's atoms about its way.", "cell": [[14.728, 0.0, 0.0], [-7.364, 12.755, 0.0], [0.0, 0.0, 14.0]], "empty": ["C -1.21 3.51 0.00", "O 0.00 2.83 0.00", "C -1.23 4.93 0.00", "C 2.43 -2.80 0.00", "O 2.45 -1.41 0.00", "O 2.45 1.41 0.00", "C 3.64 0.70 0.00", "C 1.21 3.51 0.00", "C 2.43 2.80 0.00", "C 1.23 4.93 0.00", "C 3.64 -0.70 0.00", "C -3.66 -3.53 0.00", "C -4.89 -1.40 0.00", "C -4.89 1.40 0.00", "C -3.64 0.70 0.00", "C -2.43 -2.80 0.00", "C -1.21 -3.51 0.00", "C -3.64 -0.70 0.00", "O -2.45 -1.41 0.00", "O -2.45 1.41 0.00", "C -3.66 3.53 0.00", "C -2.43 2.80 0.00", "O 0.00 -2.83 0.00", "C 1.21 -3.51 0.00"], "landing_from_above": ["Zn -0.02 0.02 2.11", "C -1.21 3.51 -0.01", "O 0.00 2.82 -0.02", "C -1.23 4.93 -0.01", "C 2.43 -2.80 -0.01", "O 2.45 -1.41 -0.01", "O 2.45 1.41 -0.01", "C 3.64 0.70 0.00", "C 1.21 3.51 -0.01", "C 2.43 2.80 0.00", "C 1.23 4.93 -0.01", "C 3.64 -0.70 -0.01", "C -3.66 -3.53 0.00", "C -4.89 -1.40 -0.01", "C -4.89 1.40 0.01", "C -3.64 0.70 0.00", "C -2.43 -2.80 0.00", "C -1.21 -3.51 0.00", "C -3.64 -0.70 0.00", "O -2.45 -1.41 -0.01", "O -2.45 1.41 -0.01", "C -3.66 3.53 0.01", "C -2.43 2.80 0.00", "O 0.00 -2.82 0.00", "C 1.21 -3.51 0.00"], "top_of_the_path": ["Zn 0.00 0.00 0.00", "C -1.22 3.51 0.00", "O 0.00 2.84 0.00", "C -1.23 4.94 0.00", "C 2.44 -2.81 0.00", "O 2.46 -1.42 0.00", "O 2.46 1.42 0.00", "C 3.65 0.70 0.00", "C 1.22 3.51 0.00", "C 2.44 2.81 0.00", "C 1.23 4.94 0.00", "C 3.65 -0.70 0.00", "C -3.66 -3.53 0.00", "C -4.89 -1.40 0.00", "C -4.89 1.40 0.00", "C -3.65 0.70 0.00", "C -2.44 -2.81 0.00", "C -1.22 -3.51 0.00", "C -3.65 -0.70 0.00", "O -2.46 -1.42 0.00", "O -2.46 1.42 0.00", "C -3.66 3.53 0.00", "C -2.43 2.81 0.00", "O 0.00 -2.84 0.00", "C 1.22 -3.51 0.00"]}, "run_times": ["relaxation with r²SCAN+rVV10 in our DFT code (2 atoms): 4 s on 8 vCPUs (AMD EPYC).", "starting structures, relaxed by the learned potential PET-MAD-S 1.6 (66 atoms): 47 s on 4 vCPUs (AMD EPYC).", "r²SCAN+rVV10 relaxations in our DFT code, with searches for lower electronic states, 9 runs (66 to 67 atoms): 51 to 827 s each on 16 vCPUs (AMD EPYC, Intel Xeon).", "a search for resting places and paths, by the learned potential PET-MAD-S 1.6 (67 atoms): 93 s on 8 vCPUs (Intel Xeon).", "r²SCAN+rVV10 climbing elastic band in our DFT code, with a search for lower electronic states at its top (67 atoms): 394 s on 16 vCPUs (Intel Xeon).", "single points in our DFT code, with searches for lower electronic states, by r²SCAN+rVV10, rev-vdW-DF2, RPBE, 4 runs (1 to 67 atoms): 28 to 1,019 s each on 16 vCPUs (AMD EPYC, Intel Xeon).", "HSE06+rVV10 single point in our DFT code, started from r²SCAN+rVV10's, with searches for lower electronic states, 4 runs (1 to 67 atoms): 15 to 32 s each on one H200.", "single points in our DFT code, with searches for lower electronic states, by r²SCAN+rVV10 (66 atoms): 67 s on 16 vCPUs (Intel Xeon).", "r²SCAN+rVV10 relaxation of the solid metal in our DFT code (2 atoms): 17 s on 8 vCPUs (AMD EPYC)."]}